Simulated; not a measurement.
{"material": "A free film of polar orthorhombic (Pca2₁) HfO2 with (111) faces, 3 layers of cations thick, at its crystal's own lattice, with 4 × (H2O taken up) on each face of the cell", "series": ["A free film of polar orthorhombic (Pca2₁) HfO2 with (111) faces, 3 layers of cations thick, at its crystal's own lattice, with both faces ended alike. What changes is the ending.", "A free film of polar orthorhombic (Pca2₁) HfO2 with (111) faces, at its crystal's own lattice, with 4 × (H2O taken up) on each face of the cell. What changes is the thickness.", "A free film of polar orthorhombic (Pca2₁) HfO2 with (111) faces, 3 layers of cations thick, at its crystal's own lattice, with 4 × (H2O taken up) on each face of the cell. What changes is what cancels the polarisation's bound charge.", "A free film of HfO2 with faces that come from the fluorite cube's {111}, 3 layers of cations thick, at its crystal's own lattice, with 4 × (H2O taken up) on each face of the cell. What changes is the phase and its face.", "A free film of a compound in the phase polar orthorhombic (Pca2₁) with (111) faces, 3 layers of cations thick, at its crystal's own lattice, with 4 × (H2O taken up) on each face of the cell. What changes is the compound."], "method": "Plane-wave PAW DFT in VASP 6.6.1, with static nuclei and a 600 eV cutoff, on a neutral periodic film of Hf12O32H16 with 14 Å of vacuum and a dipole correction. It was cut from the crystal's r²SCAN+rVV10 structure (indexed on a cell of 5.225, 5.015 and 5.038 Å at 90.0°, 90.0° and 90.0°), with a face of 7.108 × 7.242 Å at 60.8°. Energies are on a 1×2 k-mesh that is shifted off Γ. Levels are on a 2×2 one with Γ, which can miss a band's edge, and so are HSE06's energies, as differences from r²SCAN+rVV10's. One-shot HSE06 is HSE06's energy and levels on r²SCAN+rVV10's orbitals, without self-consistency. There is no vibrational energy, substrate or electrode. The learned potential PET-MAD, with an electrostatic term of ours, relaxed 1560 arrangements of a face on 1 cut of the crystal, with the inside held, and then 48 whole films. It also relaxed 3 starts made from the forms that like films take at another thickness or strain, in a smaller cell or in a like compound. With steps from PET-MAD, r²SCAN+rVV10 relaxed 3 structures, and this is the lowest that keeps the phase. The others ended +0.01 and +0.05 eV from it. No larger cell was searched, and no other phase unless this film or a like one fell into it. Every atom was free, with no symmetry. The other functionals' values are single points on that structure and on its crystal's. By our own marks, a film keeps its phase if at most a twentieth of its middle layers' bonds break, as few are new, and as vectors they lie within 0.35 Å of the crystal's on average. A bond that moves by over 1.2 Å counts as broken.", "known_errors": ["r²SCAN+rVV10's adsorption energies of water, with no vibrations, against 10 heats measured on oxides' powders: 39% off on average (our mark is 25%), and 10 are too large in size; the changes between them are 59% off (mark 50%), and 26 of 33 go the right way. This missed our marks.", "r²SCAN+rVV10's adsorption energies of water and ammonia, with no vibrations, against 6 from thermal desorption off single faces of TiO2 and MgO: 24% off on average (our mark is 25%), and 5 are too large in size; the changes between them are 40% off (mark 50%), and 6 of 6 go the right way. This met our marks.", "r²SCAN+rVV10's surface energies with water, against 7 measured on powders: 62% off on average (our mark is 25%), and 0 are too large in size; the changes between them are 92% off (mark 50%), and 13 of 17 go the right way. This missed our marks.", "The crystals' ionisation energies in HSE06, one-shot or self-consistent, against 9 from photoemission on oxides and GaN: 7% off on average (our mark is 10%), and 3 are too large in size; the changes between them are 71% off (mark 50%), and 24 of 27 go the right way. This missed our marks.", "A search with twice the effort, from another seed, found a lower form, by over 0.02 J/m², in 3 of 34 films with an ending or moved ions that keep their phase. The largest gain was 0.09 J/m², or 8% of their mean surface energy.", "The records give the forms so found, but a film with no such start may have missed as much.", "With hydrogen on the faces, the levels depend on which of several nearly tied arrangements is lowest. In 33 of our first 94 watered films with several forms, those within 0.1 eV of each other differed by over 0.5 eV in the vacuum's step, and by up to 1.9 eV, or 30% of an ionisation energy.", "In PBEsol, Quantum ESPRESSO's energies for each area differ from VASP's by 1.1% on average, in 82 of our bare films.", "On average over the 348 of our bare HfO2 films that had both, one-shot HSE06 differs from self-consistent HSE06 by 0.3% in the energy for each area, +0.05 eV (+0.6%) in the ionisation energy and +0.13 eV (+2.5%) in the gap.", "Another code, our DFT code, with its own PAW files, puts the polar, antipolar and tetragonal crystals' r²SCAN+rVV10 energies over the monoclinic's within 2.1 meV per cation of VASP's, and within 3.5%."], "doubts": ["Some of these results are doubtful; see the notes after them."], "thickness_at_the_crystal's_density_nm": 0.88, "r²SCAN+rVV10_phase": "Of the 53 bonds that its middle has as cut, it has broken 0, and it has made 0 new. As vectors they lie 0.13 Å from the crystal's. The coordination there is 6.6. So it keeps its phase.", "energies": {"about": "The film's energy over that of its crystal and the gases, for the area of its two faces, so it's their mean. The cell takes up 8 H2O, as free molecules at 0 K.", "excess_energy_J_per_m2": {"r²SCAN+rVV10": -0.23, "r²SCAN": -0.268, "PBEsol": -0.336, "LDA": -0.668, "one-shot HSE06": -0.146, "HSE06": -0.155}, "the_compound's_usual_phase": "monoclinic (P2₁/c)", "the_film's_energy_over_that_phase's_crystal_and_the_gases_meV_per_cation": {"r²SCAN+rVV10": -62.8, "r²SCAN": -63.6, "PBEsol": -97.1, "LDA": -263.4, "one-shot HSE06": 3.5, "HSE06": 0.2}, "its_own_crystal's_part_of_that_meV_per_cation": {"r²SCAN+rVV10": 44.8, "r²SCAN": 61.7, "PBEsol": 60.0, "LDA": 48.6, "one-shot HSE06": 71.9, "HSE06": 72.4}, "coverage": "8.91 × (H2O taken up) per nm²", "energy_of_the_change_from_the_bare_film_eV": {"for": "each (H2O taken up)", "r²SCAN+rVV10": -1.338, "r²SCAN": -1.188, "PBEsol": -1.179, "LDA": -1.581, "one-shot HSE06": -1.006, "HSE06": -1.009, "methods_agree_on_the_sign": "yes"}}, "r²SCAN+rVV10_stress": {"about": "The film's stress beyond its crystal's, as the mean of its two faces. It's positive where a face would shrink, and x is along the cell's first axis.", "excess_stress_N_per_m": {"xx": -0.65, "yy": -0.31, "xy": -0.4}}, "r²SCAN+rVV10_polarisation": {"the_crystal's_bound_charge_by_formal_charges": "0.91 e on each face of the cell (33 μC/cm²), positive on the bottom", "cations'_mean_shift_against_the_anions_along_x_y_and_the_normal_A": {"in_the_crystal": [0.204, -0.114, -0.168], "in_the_film's_middle": [0.189, -0.087, -0.062]}, "about_that_shift": "The film's is the crystal's, plus the mean change in each middle cation's offset from the centre of the 8 anions that are its nearest in the unstrained crystal. ", "that_shift_in_the_middle_along_the_crystal's_as_percent_of_it": 71}, "levels_eV": {"the_top's_vacuum_over_the_bottom's": {"r²SCAN+rVV10": 2.46, "r²SCAN": 2.46, "PBEsol": 2.32, "LDA": 2.35, "HSE06": 2.55}, "about_the_edges": "Against the vacuum beside each face. The film's own edges are its last filled and first empty levels, wherever in the film they lie. The crystal's edges are those of the bulk, placed by the mean potential at the middle layers' cations, so they leave out surface states and confinement.", "the_film's_own_edges": {"r²SCAN+rVV10": {"top": {"ionisation_energy": 7.64, "electron_affinity": 3.39}, "bottom": {"ionisation_energy": 5.18, "electron_affinity": 0.93}, "gap": 4.25}, "one-shot HSE06": {"top": {"ionisation_energy": 8.43, "electron_affinity": 3.32}, "bottom": {"ionisation_energy": 5.97, "electron_affinity": 0.86}, "gap": 5.11}, "HSE06": {"top": {"ionisation_energy": 8.44, "electron_affinity": 3.44}, "bottom": {"ionisation_energy": 5.88, "electron_affinity": 0.89}, "gap": 4.99}}, "the_crystal's_edges": {"r²SCAN+rVV10": {"top": {"ionisation_energy": 7.98, "electron_affinity": 3.0}, "bottom": {"ionisation_energy": 5.52, "electron_affinity": 0.54}, "gap": 4.98}, "one-shot HSE06": {"top": {"ionisation_energy": 8.73, "electron_affinity": 2.5}, "bottom": {"ionisation_energy": 6.27, "electron_affinity": 0.04}, "gap": 6.23}, "HSE06": {"top": {"ionisation_energy": 8.78, "electron_affinity": 2.64}, "bottom": {"ionisation_energy": 6.23, "electron_affinity": 0.09}, "gap": 6.14}}, "change_in_the_crystal's_ionisation_energy_from_the_bare_film_as_the_faces'_mean": {"r²SCAN+rVV10": -0.67, "one-shot HSE06": -0.67, "HSE06": -0.63, "methods_agree_on_the_sign": "yes"}}, "r²SCAN+rVV10_structure": {"about": "Coordinations are Hoppe's effective ones, with their weighted bond lengths. An anion's charge is Bader's, with its hydrogens'. A face's anions are those down to 1.2 Å under its outer layer of cations.", "space_group_within_0.05_A": "P1", "its_cut_leaves_two_like_faces": false, "the_crystal": {"coordination": 6.8, "bond_A": 2.131, "bader_charge_e": 2.67, "anions": ["4 O on 3 cations at 2.10 Å, -1.32 e", "4 O on 4 cations at 2.17 Å, -1.34 e"]}, "layers_of_cations_from_the_top": {"coordination": [6.7, 6.6, 6.4], "bond_A": [2.126, 2.122, 2.117], "bader_charge_e": [2.67, 2.67, 2.66]}, "spacings_between_them_A": [2.948, 2.967], "their_changes_from_the_crystal's_percent": [0.3, 1.0], "each_face's_anions_and_any_foreign_ones_inside": {"top": ["4 O on 3 cations at 2.09 Å, -1.31 e", "2 O on 4 cations at 2.17 Å, -1.33 e", "2 OH on 1 cation at 2.08 Å, -0.67 e", "2 OH on 2 cations at 2.13 Å, -0.68 e", "1 OH2 on 0 cations, +0.01 e", "1 OH2 on 1 cation at 2.26 Å, +0.01 e"], "bottom": ["4 O on 3 cations at 2.10 Å, -1.32 e", "2 O on 4 cations at 2.19 Å, -1.34 e", "2 OH on 1 cation at 2.13 Å, -0.71 e", "1 OH on 2 cations at 2.18 Å, -0.71 e", "1 OH on 3 cations at 2.28 Å, -0.69 e", "2 OH2 on 1 cation at 2.41 Å, -0.01 e"]}, "cell_A": [[7.108, 0.0, 0.0], [3.538, 6.319, 0.0], [0.0, 0.0, 26.3]], "fractional_positions": {"O": "0.4441 0.0535 0.7347; 0.3247 0.4076 0.6931; 0.7866 0.8142 0.6763; 0.1822 0.9639 0.6745; 0.5793 0.6079 0.6469; 0.0480 0.3325 0.6363; 0.6402 0.2194 0.6230; 0.1206 0.6788 0.6145; 0.4552 0.0110 0.6034; 0.9914 0.0473 0.5757; 0.4563 0.5417 0.5636; 0.8238 0.6299 0.5629; 0.2473 0.3169 0.5334; 0.7252 0.9992 0.5195; 0.3051 0.9058 0.5143; 0.7921 0.3539 0.5106; 0.1272 0.6968 0.4882; 0.6501 0.7204 0.4639; 0.1089 0.2361 0.4525; 0.5035 0.3124 0.4508; 0.9120 0.9988 0.4167; 0.3773 0.6979 0.4061; 0.9634 0.5997 0.4030; 0.4535 0.0405 0.4008; 0.7772 0.3916 0.3757; 0.3096 0.4009 0.3561; 0.7766 0.9107 0.3374; 0.1349 0.0231 0.3348; 0.5598 0.7340 0.3050; 0.9883 0.4429 0.2952; 0.6178 0.2805 0.2891; 0.1940 0.6715 0.2877", "H": "0.3471 0.0097 0.7189; 0.5840 0.9608 0.7183; 0.3762 0.2674 0.7131; 0.4318 0.4519 0.6981; 0.0895 0.9216 0.6915; 0.9230 0.6982 0.6872; 0.6472 0.6771 0.6661; 0.0907 0.2034 0.6581; 0.2624 0.9635 0.3131; 0.7312 0.9232 0.3024; 0.4657 0.6811 0.2933; 0.8331 0.5475 0.2923; 0.0679 0.5175 0.2848; 0.4748 0.4032 0.2837; 0.7241 0.3215 0.2802; 0.1306 0.7919 0.2653", "Hf": "0.3174 0.3557 0.6085; 0.3052 0.8343 0.6031; 0.7981 0.8990 0.6015; 0.7841 0.3775 0.5922; 0.9673 0.5329 0.4935; 0.9819 0.0331 0.4924; 0.4627 0.5812 0.4868; 0.4484 0.0716 0.4843; 0.6416 0.7236 0.3823; 0.6269 0.2162 0.3795; 0.1179 0.2779 0.3769; 0.1207 0.7428 0.3671"}}, "notes_on_the_results": {"doubts": ["By formal charges, the crystal's polarisation and any moved ions leave over 11 μC/cm² on each face. So its energy and stress include those of the field and the changed polarisation throughout it, and aren't its faces' own.", "Some of its molecules are on no cation, and can turn at little cost, so its levels and the vacuum's step are those of just one of many nearly tied arrangements."]}, "run_times": ["a crystal's r²SCAN+rVV10 relaxation in VASP, with steps from PET-MAD, 6 runs (12 atoms): 264 to 519 s each on 8 vCPUs (AMD EPYC).", "a search of the faces with the learned potential PET-MAD, 5 runs (36 to 60 atoms): 164 to 1,470 s each on 16 vCPUs (AMD EPYC, Intel Xeon).", "a film's r²SCAN+rVV10 relaxation in VASP, with steps from PET-MAD, 6 runs (36 to 60 atoms): 386 to 606 s each on 16 vCPUs (AMD EPYC, Intel Xeon).", "relaxations with the learned potential PET-MAD, 3 runs (36 to 60 atoms): 28 to 53 s each on 8 vCPUs (AMD EPYC, Intel Xeon).", "a film's single points in VASP, in r²SCAN+rVV10, r²SCAN, PBEsol and the LDA, with Bader's charges by critic2, 2 runs (36 to 60 atoms): 451 to 706 s each on 16 vCPUs (AMD EPYC, Intel Xeon).", "a film's one-shot HSE06 single point in VASP, after one in r²SCAN+rVV10, 2 runs (36 to 60 atoms): 454 to 709 s each on 16 vCPUs (AMD EPYC, Intel Xeon).", "a film's HSE06 single point in VASP, after one in r²SCAN+rVV10, 2 runs (36 to 60 atoms): 2,577 to 4,006 s each on 32 vCPUs (AMD EPYC, Intel Xeon).", "a crystal's single points in VASP, in r²SCAN+rVV10, r²SCAN, PBEsol and the LDA, with Bader's charges by critic2, 2 runs (12 atoms): 207 to 257 s each on 8 vCPUs (AMD EPYC).", "a crystal's one-shot HSE06 single point in VASP, after one in r²SCAN+rVV10, 3 runs (12 atoms): 124 to 188 s each on 8 vCPUs (AMD EPYC).", "a crystal's HSE06 single point in VASP, after one in r²SCAN+rVV10, 3 runs (12 atoms): 583 to 1,121 s each on 32 vCPUs (AMD EPYC).", "a crystal's r²SCAN+rVV10 relaxation in VASP, with steps from PET-MAD, 3 runs (12 to 24 atoms): 415 to 482 s each on 16 vCPUs (AMD EPYC).", "a crystal's single points in VASP, in r²SCAN+rVV10, r²SCAN, PBEsol and the LDA, with Bader's charges by critic2 (12 atoms): 176 s on 16 vCPUs (AMD EPYC).", "a molecule's r²SCAN+rVV10 relaxation in VASP, and its single points in the other functionals (3 atoms): 457 s on 16 vCPUs (AMD EPYC)."]}